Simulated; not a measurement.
{"formula": "Tl2Cu3(SeO3)6", "space_group": "P-1", "property": "Bader charges", "method": {"name": "r²SCAN+U (U = 3 eV on Cu), with Bader's analysis of the density", "program": "our DFT code", "known_error": "In our tests on over 100 crystals, our DFT code's and VASP's mean charges of an element differed by 0.01 e in the median, and by about 0.3 e at most, in perchlorates, where our DFT code's match a calculation with all the electrons."}, "notes": ["Sites are numbered by element in the order of the structure's list, and are given only where an element's atoms differ by 0.05 e or more.", "A Bader charge is not an oxidation state: in a salt it's usually smaller, and in an alloy it also counts how the atoms share the space.", "Our own script averages the atoms' charges, and gives any maximum of the density on a bond between two like atoms of a non-metal or metalloid to those atoms.", "The values leave out spin–orbit coupling.", "The remaining notes are on the crystal's structure and ground state.", "In our tests on ten oxides and oxychlorides of divalent Cu, the gap in r²SCAN with a U missed measured ones by 0.4 eV on average, and was from 1.0 too narrow to 0.4 too wide.", "r²SCAN+U can choose the wrong magnetic order, or give one to a crystal that really has none.", "Where Cu is beyond divalent, the gap and the moments can be false: r²SCAN with a U gave both to LaCuO₃, whose films are paramagnetic metals (Wang et al., arXiv:2504.07369, 2025)."], "structure": {"cell": {"a": 4.769, "b": 9.694, "c": 10.04, "alpha": 67.35, "beta": 81.8, "gamma": 78.82}, "sites": [["Tl", "2i", 0.443, 0.3157, 0.6789], ["Cu", "1a", 0, 0, 0], ["Cu", "2i", 0.2057, 0.5295, 0.0878], ["Se", "2i", 0.0891, 0.0773, 0.648], ["Se", "2i", 0.3088, 0.6461, 0.6763], ["Se", "2i", 0.3791, 0.2138, 0.0375], ["O", "2i", 0.0242, 0.9642, 0.8231], ["O", "2i", 0.0722, 0.7457, 0.3619], ["O", "2i", 0.1063, 0.3595, 0.0404], ["O", "2i", 0.128, 0.4935, 0.73], ["O", "2i", 0.2615, 0.1485, 0.9216], ["O", "2i", 0.371, 0.6977, 0.0946], ["O", "2i", 0.4248, 0.4226, 0.4233], ["O", "2i", 0.4345, 0.1068, 0.6379], ["O", "2i", 0.4772, 0.6207, 0.8237]], "relaxed_in": "r²SCAN+U (U = 3 eV on Cu)", "starting_structure": "a measured one from the Crystallography Open Database"}, "values": {"mean_charges_e": {"Tl": 1.72, "Cu": 1.28, "Se": 2.07, "O": -1.1}, "charges_of_unlike_sites_e": {"Cu1": 1.25, "Cu2": 1.3, "O1": -1.13, "O2": -1.08, "O3": -1.11, "O4": -1.06, "O5": -1.09, "O6": -1.1, "O7": -1.07, "O8": -1.07, "O9": -1.13}, "mean_basin_volumes_Å3": {"Tl": 15.5, "Cu": 9.9, "Se": 16.6, "O": 14.1}}, "ground_state": {"method": "r²SCAN+U", "program": "our DFT code", "energy_above_hull_meV_per_atom": 0, "magnetic_order": "antiferromagnetic"}, "run_times": {"this_property": ["Our DFT code, r²SCAN+U single point with Bader charges (58 atoms, 48 k-points, spin-polarised): 3.7 min on 16 vCPUs (AMD EPYC)."]}}